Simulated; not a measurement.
{"formula": "SrLaCuTe2Se", "space_group": "Cmcm", "property": "large polarons", "method": {"name": "r²SCAN+rVV10, by Fröhlich's model and Feynman's solution of it, from the band masses, the Born charges and the vibrations at Γ, with the response to a field in r²SCAN", "program": "dft", "known_error": "In our tests on six simple semiconductors and halides, the electrons' coupling lay within 20% of the value that follows from measurements in five (listed by Devreese, arXiv:cond-mat/0004497) and was half of it in CuCl (whose measured phonon we took from memory), and holes, edges of d or f bands and compounds of Pb, Bi or Po weren't tested."}, "notes": ["Spin–orbit coupling is left out. Where an edge is made of the levels of Te or Se, other than s levels, it can change that carrier's mass severalfold, and the other values change with the mass.", "Masses are in electron masses, at the polar phonons' energy from each band edge, and α is the Fröhlich coupling. The model leaves out short-range forces, which can trap a carrier whatever its α.", "Here k is in the reciprocal vectors of the cell that is given.", "The remaining notes are on the crystal's structure and ground state.", "r²SCAN+rVV10 puts Cu's and Ag's filled d levels too high, so such a compound's gap is typically 0.6 to 1.1 eV too narrow, and can close.", "With spin–orbit coupling a gap in r²SCAN+rVV10 is usually too narrow, so it needn't be nearer the real one than the gap without."], "caution": "Some of these results are doubtful; see the notes after them.", "structure": {"cell": {"a": 4.362, "b": 14.297, "c": 11.221}, "sites": [["Sr", "4c", 0, 0.2703, 0.25], ["La", "4a", 0, 0, 0], ["Cu", "4c", 0, 0.5283, 0.25], ["Te", "8f", 0, 0.3499, 0.5748], ["Se", "4c", 0, 0.9298, 0.25]], "relaxed_in": "r²SCAN+rVV10", "starting_structure": "a calculated one from the Open Quantum Materials Database"}, "values": {"electron_frohlich_coupling": 1.32, "electron_polaron_binding_meV": 26, "electron_polaron_mass_m_e": 0.79, "hole_frohlich_coupling": 1.32, "hole_polaron_binding_meV": 27, "hole_polaron_mass_m_e": 0.95, "mean_longitudinal_polar_phonon_meV": 20}, "ground_state": {"method": "r²SCAN+rVV10", "program": "dft", "energy_above_hull_meV_per_atom": 51, "magnetic_order": "none"}, "notes_on_the_results": {"notes": ["ε∞ is 7.86 and ε₀ is 15.2, and 1/ε∞ − 1/ε₀, as a mean over directions, is 0.0611. The longitudinal polar modes that screen most lie between 12 and 24 meV.", "Electrons, at the zone-boundary point k = (0, 1, 0): the conductivity mass is 0.61, and α uses ⟨√m⟩² = 0.66. Summed over the polar modes, α is 1.32, and with a mean phonon of 20 meV the length √(ħ/2mω) is 17.2 Å. The polaron is bound by 26.5 meV, and its mass is 0.79.", "Holes, at Γ: the conductivity mass is 0.72, and α uses ⟨√m⟩² = 0.67, over 2 bands. Summed over the polar modes, α is 1.32, and with a mean phonon of 20 meV the length √(ħ/2mω) is 17.0 Å. The polaron is bound by 26.6 meV, and its mass is 0.95. With the band's anisotropy, the coupling adds to the polaron's mass, to first order, as α = 1.48 would in a round band. By direction and band, the masses run from about 0.20 to 1.4 or more, so one mass stands for them only roughly.", "Each band within 0.12 eV of an edge is calculated out to 0.4 Å⁻¹ from it, and interpolated smoothly between the calculated directions. The conductivity mass is from the carriers' mean squared speed in those bands, by Boltzmann's weights. Their kT is set to two fifths of the phonons' energy, so that a parabolic band's current would be carried at that energy.", "For the coupling and the range of masses, a band is taken as a parabola in each direction, which understates α and the polaron's mass where it flattens further out. Where it doesn't reach the phonons' energy, the parabola is fitted where it comes nearest to that, and is rough. In the coupling, a split-off band counts by its Boltzmann factor at 300 K, or is left out if it's over 0.04 eV away and flat in some direction. A polaron's mass is the conductivity mass times the factor that Feynman's whole solution gives for the ellipsoid that best fits its band.", "With so narrow a calculated gap, ε∞ and a light band's mass can be far off, and the polarons' values with them."]}, "run_times": {"this_property": ["r²SCAN+rVV10 finite-difference Γ-point phonons with their ground state (12 atoms, 80 k-points): 77 s on 16 vCPUs (AMD EPYC).", "r²SCAN DFPT permittivity and Born charges with their ground state (12 atoms, 80 k-points, further k-points of its own for the field's response): 2.3 min on 16 vCPUs (Intel Xeon).", "r²SCAN+rVV10 single point with band energies, 2 runs (12 atoms, 24 k-points, bands at 56 k-points): 10 to 26 s each on 16 vCPUs.", "r²SCAN+rVV10 single point with band energies (12 atoms, 24 k-points, bands at 6 k-points): 18 s on 4 vCPUs (Intel Xeon).", "Together these used 68 vCPU-minutes."]}}